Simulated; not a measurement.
{"formula": "Ca(N3)2·2H2O", "space_group": "P2_1/c", "property": "refractive index and optical absorption", "method": {"name": "r²SCAN+rVV10 by independent particles, moved to HSE06's gap, without excitons, local fields, phonons or spin–orbit coupling", "program": "dft", "known_error": "In our tests on 54 crystals with direct gaps over 1.2 eV, it missed the refractive index measured below the gap by 3% on average, while Abbe numbers were about a quarter too high, and absorption near the edge was often only half the measured."}, "notes": ["Local fields would lower the index and the absorption most for light polarised perpendicular to its layers. In our tests on four layered semiconductors, that index less the one within the layers was 0.2 to 0.6 too high, so a large birefringence may be half the real one, and a small one many times too small or of the wrong sign.", "The remaining notes are on the crystal's structure and ground state.", "r²SCAN makes azides too stable beside N₂. So an azide can seem stable though the real one would release energy by giving off N₂.", "The gap in r²SCAN+rVV10 is typically 20 to 30% too narrow, by our tests."], "structure": {"cell": {"a": 7.819, "b": 6.017, "c": 11.688, "beta": 111.74}, "sites": [["Ca", "4e", 0.1693, 0.2465, 0.4879], ["O", "4e", 0.0111, 0.0883, 0.6168], ["O", "4e", 0.1361, 0.5822, 0.6108], ["N", "4e", 0.2015, 0.5727, 0.3546], ["N", "4e", 0.3214, 0.1124, 0.3404], ["N", "4e", 0.3599, 0.6027, 0.373], ["N", "4e", 0.3583, 0.5846, 0.0992], ["N", "4e", 0.4816, 0.1003, 0.3707], ["N", "4e", 0.486, 0.1261, 0.1093], ["H", "4e", 0.0743, 0.7013, 0.8718], ["H", "4e", 0.0898, 0.0423, 0.7012], ["H", "4e", 0.1881, 0.5215, 0.6952], ["H", "4e", 0.229, 0.6942, 0.6089]], "relaxed_in": "r²SCAN+rVV10", "starting_structure": "a measured one from the Crystallography Open Database"}, "values": {"refractive_index_at_long_wavelengths": 1.79, "electronic_permittivity": 3.32, "refractive_index_at_589_nm": 1.82, "refractive_index_at_589_nm_by_polarisation": {"at 7° from c": 1.54, "along b": 1.57, "nearly perpendicular to the bc plane": 2.36}, "birefringence_at_long_wavelengths": 0.752, "birefringence_at_589_nm": 0.82, "abbe_number": 32, "onset_of_direct_absorption_at_1_per_μm_eV": 5.75, "onset_above_band_gap_eV": 0.13, "onset_of_direct_absorption_at_10_per_μm_eV": 5.99, "direct_absorption_at_589_nm_per_μm": 0, "efficiency_of_an_ideal_solar_cell_0.5_μm_thick_by_direct_absorption_percent": 0.0}, "ground_state": {"method": "r²SCAN+rVV10", "program": "dft", "energy_above_hull_meV_per_atom": 239, "magnetic_order": "none"}, "notes_on_the_results": {"notes": ["Every transition is moved up by 0.98 eV, which makes the least direct gap 5.68 eV, as in HSE06. The band gap in HSE06 is 5.62 eV, and without phonons nothing is absorbed between the two.", "The transition across r²SCAN+rVV10's least direct gap, at Γ, is weak: its Kane energy 2|p|²/m is 0.10 eV, as a mean over polarisations. That is summed over the 2 transitions within about 0.03 eV of the lowest. The first transition at that point whose mean Kane energy is 1 eV or more lies 0.87 eV higher.", "Some polarisation reaches 1 per μm at 5.70 eV, and at 5.86 eV all of them do, a spread of 0.16 eV. The first polarisation lies along b and the last along c, 90° apart.", "Up to 13 eV, the mean ε₂, smoothed by 0.1 eV, has peaks of 19 at 6.8 eV, 1.1 at 9.0 eV and 2.2 at 12.1 eV.", "The mean indices, the absorption, its onsets and the efficiency are from n and k averaged over the three principal polarisations, whose permittivities are the eigenvalues of the complex tensor. The electronic permittivity is the mean of those eigenvalues in the static limit, and so needn't be the mean index squared.", "The onsets share the error of HSE06's gap. In our tests on crystals other than halides to which it gave 4 to 6 eV, HSE06 missed 14 measured band gaps by 0.4 eV on average, nearly always too narrow, and 28 edges of absorption by as much, either way."]}, "run_times": {"this_property": ["HSE06 single point with band energies (52 atoms, 12 k-points, bands at 9 k-points): 32 s on 16 vCPUs (AMD EPYC).", "r²SCAN+rVV10 single point with independent-particle optics (52 atoms, 36 k-points, 18-point k-mesh for the optics, 257 bands, k·p interpolation between the k-points): 42 s on 16 vCPUs (AMD EPYC).", "r²SCAN+rVV10 single point with independent-particle optics (52 atoms, 36 k-points, 1 k-point for the optics, 104 empty bands): 26 s on 16 vCPUs (AMD EPYC).", "Together these used 27 vCPU-minutes."]}}